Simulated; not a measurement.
{"formula": "FeSe2", "space_group": "Pa-3", "property": "Seebeck coefficient against doping and temperature", "of": {"carriers": "holes"}, "method": {"name": "Boltzmann equation at a constant relaxation time, on HSE06's bands with spin–orbit coupling", "program": "The DFT code and BoltzTraP2 26.3.1", "known_error": "In our tests on 16 doped crystals with gaps under 1 eV in r²SCAN, it missed 66 measured coefficients by 20 μV/K in the median, and nine in ten by under 70. Our tests had bands that were fitted to HSE06's levels at fewer k-points."}, "notes": ["Each mass is that of one parabolic band with as many holes and the same conductivity or Seebeck coefficient.", "While one sign of carrier conducts, the coefficient depends on how the relaxation time changes with energy, and not on its length. The second set of values has scattering in proportion to the density of states, which in doped crystals missed measurements by more, nearly always falling short, and sometimes had the wrong sign.", "Doping only moves the Fermi level in the static crystal's bands, which is crude at 10²¹ per cm³. Phonon drag and polarons are left out, and whether the crystal can be so doped or so heated isn't calculated.", "The remaining notes are on the crystal's structure and ground state.", "A real form can lie above another if it is made at high pressure or temperature. DFT can also misrank two forms, as r²SCAN puts rutile above anatase, and hcp Co above bcc."], "caution": "Some of these results are doubtful; see the notes after them.", "values": {"net_doping_per_cm3": [1e+18, 1e+19, 1e+20, 1e+21], "seebeck_coefficient_microvolt_per_K": {"300 K": [671, 473, 280, 119], "600 K": [797, 599, 402, 219], "900 K": [867, 673, 476, 284]}, "seebeck_coefficient_with_scattering_by_density_of_states_microvolt_per_K": {"300 K": [600, 402, 211, 46], "600 K": [707, 509, 312, 124], "900 K": [613, 578, 382, 189]}, "conductivity_over_relaxation_time_1e18_per_ohm_m_s": {"300 K": [0.012, 0.12, 1.2, 10], "600 K": [0.0075, 0.075, 0.74, 6.6], "900 K": [0.005, 0.05, 0.5, 4.7]}, "undoped_seebeck_coefficient_microvolt_per_K": {"900 K": -726}, "undoped_seebeck_coefficient_with_scattering_by_density_of_states_microvolt_per_K": {"900 K": -839}, "undoped_conductivity_over_relaxation_time_1e18_per_ohm_m_s": {"900 K": 0.00086}, "undoped_carriers_of_each_sign_per_cm3": {"900 K": 1.4e+16}, "fermi_level_below_the_valence_band_top_eV": {"300 K": [-0.13, -0.07, -0.01, 0.08], "600 K": [-0.35, -0.23, -0.11, 0.02], "900 K": [-0.6, -0.42, -0.24, -0.06]}, "conductivity_mass_in_electron_masses": {"300 K": [2.3, 2.3, 2.3, 2.8], "600 K": [3.7, 3.7, 3.8, 4.3], "900 K": [5.6, 5.6, 5.7, 6.0]}, "seebeck_mass_in_electron_masses": {"300 K": [4.0, 4.0, 4.0, 4.4], "600 K": [5.3, 5.3, 5.3, 5.6], "900 K": [6.2, 6.2, 6.3, 6.4]}, "highest_power_factor_over_relaxation_time_1e10_W_per_m_K2_s": {"300 K": 15, "600 K": 31, "900 K": 38}, "doping_at_that_power_factor_per_cm3": {"300 K": 7e+20, "600 K": 1e+21, "900 K": 1e+21}, "seebeck_coefficient_at_that_power_factor_microvolt_per_K": {"300 K": 140, "600 K": 219, "900 K": 284}, "gap_of_these_bands_eV": 1.55}, "structure": {"cell": {"a": 5.771}, "sites": [["Fe", "4a", 0, 0, 0], ["Se", "8c", 0.3775, 0.3775, 0.3775]], "relaxed_in": "r²SCAN", "starting_structure": "a calculated one from the Materials Project"}, "ground_state": {"method": "r²SCAN", "program": "dft", "energy_above_hull_meV_per_atom": 52, "magnetic_order": "none"}, "notes_on_the_results": {"notes": ["HSE06's levels were calculated at every k-point. A rough fit to them, from r²SCAN's bands, served only to choose the first of those k-points.", "The bands have a gap of 1.55 eV, against a gap of 0.45 eV in r²SCAN with spin–orbit coupling.", "Within 0.3 eV of their top, the valence bands have maxima at Γ (one valley, shared by 2 bands), at Γ (one valley, 0.02 eV lower), at a point near k = (0.38, 0, 0.35) (12 valleys, 0.14 eV lower), at X (3 valleys, 0.25 eV lower) and further off at other points. Here k is in the reciprocal axes of the conventional cell. Valleys with a barrier of under 15 meV between them count as one. Where two bands cross, the interpolation can make the crossing look like a valley.", "The sums count the calculated bands' states within 1.2 eV of the band edges, with BoltzTraP2's limit on the Fermi function's argument (fd._FD_XMAX) set to 60. For the second set, our script finds the mean squared velocity at each energy in bins of 0.005 meV, on up to eight randomly shifted k-meshes.", "BoltzTraP2 interpolated the bands from 53 k-points that symmetry leaves distinct, and misses further points near the edges by about 2 meV. As a check, the sums were repeated with those further points in the interpolation, with other random shifts. That changes the given tables of Seebeck coefficients and conductivities by 3% or less, with a coefficient's size taken as at least 86 μV/K and at most 500.", "At 900 K and light doping, the undoped crystal's own electrons and holes shrink the second set's values. Those values then hang on the gap.", "The undoped values hang on the gap, and the coefficient above all on the assumption that electrons and holes have the same relaxation time. At 900 K they hold only for a perfect crystal, since a real one's defects can outnumber so few carriers. At 300 and 600 K so few carriers cross the gap that they aren't given.", "The highest power factor is sought among the dopings of 10¹⁷ to 10²¹ per cm³ that give the coefficient the carriers' own sign, and leave the Fermi level within 0.5 eV of the gap. At 600 and 900 K it is still rising at one of those limits.", "The remaining notes are on the crystal's structure and ground state.", "Another structure of this formula, a measured one (COD 9017436) in space group Pnnm, lies 31 meV per atom below the crystal.", "In r²SCAN, a gap as narrow as this crystal's is often half the real one, or less."]}, "run_times": {"this_property": ["r²SCAN+SOC single point with band energies, 6 runs (12 atoms, 5×5×5 k-mesh): from 8 s (bands at 4 k-points) to 14 s (bands at 35 k-points) on 16 vCPUs (AMD EPYC), summing to 59 s.", "Gaussian-process model of a hybrid's correction to the bands, 5 runs: 1 to 2 s each on 4 vCPUs (AMD EPYC), summing to 8 s.", "HSE06+SOC single point with band energies, 7 runs (12 atoms, 3×3×3 k-mesh, light settings): from 29 s (bands at 7 k-points) to 51 s (bands at 9 k-points) on 32 vCPUs (AMD EPYC), summing to 5.1 min.", "HSE06+SOC single point with band energies, 3 runs (12 atoms, 3×3×3 k-mesh, light settings): from 96 s (bands at 9 k-points) to 6.2 min (bands at 37 k-points) on 32 vCPUs (Intel Xeon), summing to 12 min.", "BoltzTraP2, band interpolation and Boltzmann transport, 2 runs (12 atoms, 14 bands): 27 s (53 irreducible k-points) and 28 s (77 irreducible k-points) on 4 vCPUs (AMD EPYC).", "BoltzTraP2, band interpolation and search for valleys (12 atoms, 14 bands, 53 irreducible k-points): 3 s on 4 vCPUs (AMD EPYC).", "Together these used 9.7 vCPU-hours."]}}